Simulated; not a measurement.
{"title": "Diffusion of Co through AuAl₂, by Al vacancies", "series": ["Co in intermetallic compounds, on a host atom's site", "Guests in AuAl₂, on the Al site"], "method": "Plane-wave PAW DFT in our DFT code, in a neutral periodic cell of the ideal crystal, of fixed size, at 0 K, with no zero-point energy or spin–orbit coupling. The learned potential PET-MAD-S 1.6 proposed starting structures, and gives none of the values. r²SCAN relaxed them with quicker settings: a 2×2×2 k-mesh, a smearing of 0.2 eV, coarser grids, larger cores for a host's late metals, and plane waves that fade out around 390 eV. r²SCAN's energies are single points at those structures, on a 6×6×6 mesh (interpolated from a coarser one) with that cutoff at 510 eV and a search for lower electronic and magnetic states, and are extrapolated from a smearing of 0.1 eV to none. PBEsol, RPBE and optB86b-vdW gave single points on the coarse mesh, with spin only where r²SCAN has moments and with those structures stretched to each one's own lattice, and take r²SCAN's correction for the mesh.", "search": "The potential found 26 forms and tried 117 paths between them. r²SCAN then made 21 relaxations, screened the saddles that could matter by single points, and made 18 climbing-image elastic bands, from bent starts. No saddle's vibrations were calculated. The search allows one vacancy, within 5.5 Å of the guest, and at most one host atom on a wrong site, so it leaves out clusters of vacancies. This is diffusion through the perfect lattice, while in a real film grain boundaries are often much faster.", "definitions": "The migration barrier is the highest saddle of the lowest path found on which the guest can travel without end, over the defect's lowest form. The pair has to travel as a whole, so the vacancy must also get round the guest, or leave it and come back. A binding energy is positive where the two attract. The activation energies are the highest saddle over the lone guest on its site, with and without the cost of making the vacancy, and hold at low temperature while few guests are paired. But where a vacancy costs less than the binding energy, most guests on these sites are paired in equilibrium, so the one with equilibrium vacancies counts from the pair, and equals the migration barrier. Clusters aren't allowed for. A guest that prefers another sort of site has to pay that difference too. A removed host atom goes to a reservoir at either of two limits. Each is where the host meets that pure element (face-centred cubic Au; face-centred cubic Al) or, if that comes first, where the other element's vacancies cost nothing. Each method has its own limits, which are named as in r²SCAN. These are outer bounds, which ignore antisites, the host's other compounds and any that the guest would form. A relaxation volume is by how much the defect would swell a free crystal, and directions are on the conventional cell's three axes.", "known_errors": "Against measurements, the main method's activation energies with equilibrium vacancies, taken at a pure element's chemical potential or midway between the two and not at these records' narrower limits, were 51% off on average (2.25 eV, and at worst 101% too high, for Mo in MoSi₂) for 10 cases in TiC, ZrC, NbC, NiAl, MoSi₂, TiSi₂, CoSi₂ and TiN, and 9 were too high. That misses our mark for the values. The other functionals erred alike. The cell's size and the search's limits explain a part. The rest, which wasn't tested, is probably that real samples are off stoichiometry, and diffuse by clusters of defects or along boundaries. So diffusion in a real film may be many decades faster. The barrier wasn't checked apart from the other terms. In tests, a final mesh 1.6 times as dense moved 9 barriers by 0.01 eV on average (0.4% of their size, and 0.03 eV at most), and 21 vacancies' formation energies by 0.03 eV on average (1.4% of their size, and 0.13 eV at most). Cells of twice the size moved 14 barriers by 0.09 eV on average (3.0% of their size, and 0.39 eV at most), and 12 vacancies' formation energies by 0.07 eV on average (2.3% of their size, and 0.29 eV at most). VASP in our DFT code's place moved 7 barriers by 0.01 eV on average (0.3% of their size, and 0.02 eV at most), and 4 vacancies' formation energies by 0.01 eV on average (0.3% of their size, and 0.02 eV at most). The search can miss a lower path or form. Of 53 routes that a test searched again, twice as hard and with other potentials, 4 ended with a saddle or a resting form over 0.1 eV lower, and 2 with one that much higher, by up to 23% of the barrier. Binding energies are less sure in proportion. The denser mesh moved 7 of them by 0.03 eV on average (9% of their size, and 0.06 eV at most), and the larger cells moved 10 by 0.04 eV (10%, and 0.14 eV at most).", "host": {"name": "AuAl₂", "structure": "fluorite", "space_group": "Fm-3m (225)", "r²SCAN lattice constants, Å": [6.012, 6.012, 6.012], "r²SCAN bulk modulus, GPa": 118, "supercell": "96 sites, at least 12.02 Å from their images", "formation energy, eV per atom": {"r²SCAN": -0.48, "PBEsol": -0.45, "RPBE": -0.42, "optB86b-vdW": -0.44}, "r²SCAN mean Bader charges, e": {"Au": -3.81, "Al": 1.9}, "r²SCAN chemical potentials, in eV from the pure elements'": {"Au-rich": {"Au": 0.0, "Al": -0.73}, "Al-rich": {"Au": -1.45, "Al": 0.0}}}, "values": {"migration barrier, eV": {"r²SCAN": 1.11, "PBEsol": 1.31, "RPBE": 1.16, "optB86b-vdW": 1.23}, "vacancy's formation energy, eV": {"against pure Al": {"r²SCAN": 1.9, "PBEsol": 1.92, "RPBE": 1.49, "optB86b-vdW": 1.74}, "Au-rich": {"r²SCAN": 1.18, "PBEsol": 1.24, "RPBE": 0.86, "optB86b-vdW": 1.08}, "Al-rich": {"r²SCAN": 1.9, "PBEsol": 1.92, "RPBE": 1.49, "optB86b-vdW": 1.74}}, "activation energy with equilibrium vacancies, eV": {"Au-rich": {"r²SCAN": 1.98, "PBEsol": 1.95, "RPBE": 1.44, "optB86b-vdW": 1.77}, "Al-rich": {"r²SCAN": 2.7, "PBEsol": 2.63, "RPBE": 2.06, "optB86b-vdW": 2.43}}, "binding energy of the lowest pair, eV": {"r²SCAN": 0.31, "PBEsol": 0.6, "RPBE": 0.59, "optB86b-vdW": 0.54}, "activation energy at a fixed concentration of vacancies, eV": {"r²SCAN": 0.8, "PBEsol": 0.71, "RPBE": 0.58, "optB86b-vdW": 0.69}, "r²SCAN binding energy of a pair 5.21 Å apart, partly with the quicker settings, eV": 0.0, "the path's highest hop that moves the guest": {"in which": "the guest moves 2.61 Å", "its top over the lowest pair, eV": {"r²SCAN": 1.07, "PBEsol": 1.31, "RPBE": 1.16, "optB86b-vdW": 1.23}}, "directions": "That barrier is for travel in all three dimensions.", "agreement": "r²SCAN, PBEsol, RPBE and optB86b-vdW put the migration barrier from 1.11 to 1.31 eV, a spread of 18% of r²SCAN's value."}, "rates": {"about": "Each is log₁₀ of a rate in s⁻¹, as ν exp(−E/kT) with that functional's energy. ν is 4.8 THz, the frequency in a sine-shaped well of the limiting hop's r²SCAN height, length and mass. That leaves out the entropy and the number of equivalent hops, which can add two or more decades, and an error of 0.1 eV is 0.75 decades at 400 °C.", "one pair's passages over the highest saddle": {"100 °C": {"r²SCAN": -2.3, "PBEsol": -4.9, "RPBE": -3.0, "optB86b-vdW": -3.9}, "400 °C": {"r²SCAN": 4.4, "PBEsol": 2.9, "RPBE": 4.0, "optB86b-vdW": 3.5}, "800 °C": {"r²SCAN": 7.5, "PBEsol": 6.6, "RPBE": 7.2, "optB86b-vdW": 6.9}}}, "the lowest form, in r²SCAN": {"form": "The guest lies off the sites, 2.56 Å from the nearest. Empty sites: Al (2.7 Å from the guest), Al (7.9 Å from the guest).", "guest's nearest atoms' distances, Å": {"Al": [2.6, 2.62, 2.62, 2.62, 2.62, 2.62, 2.62], "Au": [2.98, 2.98, 2.98, 3.02, 3.02, 3.02]}, "guest's Bader charge, e": -0.48, "guest's Bader volume, Å³": 15.4, "guest's moment, μB": 1.38, "relaxation volume, Å³": -6.1, "guest's moment in the other methods, μB": {"PBEsol": 0.0, "RPBE": 0.82, "optB86b-vdW": 0.0}, "atoms around the guest (x y z from it, Å)": "Al 1.50 -1.50 1.50; Al 1.50 -1.50 -1.54; Al -1.54 -1.50 1.50; Al 1.50 1.54 1.50; Al -1.55 -1.45 -1.54; Al -1.55 1.55 1.45; Al 1.45 1.55 -1.54; Au -0.02 0.02 2.98; Au -0.02 -2.98 -0.02; Au 2.98 0.02 -0.02; Au -0.03 0.03 -3.02; Au -0.03 3.02 -0.03; Au -3.02 0.03 -0.03"}, "the highest saddle, in r²SCAN": {"on a hop in which": "an atom of Al moves 2.95 Å", "that atom's nearest atoms' distances, Å": {"Au": [2.46, 2.49, 3.16], "Al": [2.9, 2.93, 3.02, 3.05]}, "guest's nearest atoms' distances, Å": {"Al": [2.58, 2.58, 2.58, 2.6, 2.63, 2.67], "Au": [2.88, 2.97, 2.98, 2.99, 3.0, 3.01]}, "guest's Bader charge, e": -0.39, "guest's Bader volume, Å³": 15.4, "guest's moment, μB": 1.36, "relaxation volume, Å³": -6.0, "guest's moment in the other methods, μB": {"PBEsol": 0.0, "RPBE": 0.55, "optB86b-vdW": 0.0}, "atoms around the guest (x y z from it, Å)": "Al -1.49 -1.49 1.48; Al 1.49 1.52 1.45; Al -1.51 1.53 1.44; Al 1.54 -1.52 1.45; Al -1.51 -1.52 -1.52; Al 1.58 1.49 -1.55; Au 0.20 -0.24 -2.87; Au 0.02 0.02 2.97; Au -0.02 2.98 -0.16; Au -2.99 0.00 -0.04; Au 0.02 -3.00 -0.03; Au 3.01 0.00 -0.04"}, "path": {"about": "Energies here are r²SCAN's with the quicker settings, over form A, which is the lowest with the final ones. These hops can be repeated without end, and each round advances the guest by 3.68 Å along [-1 2 1] on average.", "forms": {"A": {"energy, eV": 0.0, "form": "The guest lies off the sites, 2.56 Å from the nearest. Empty sites: Al (2.7 Å from the guest), Al (7.9 Å from the guest)."}, "B": {"energy, eV": 0.01, "form": "The guest lies off the sites, 2.58 Å from the nearest. Empty sites: Al (2.6 Å from the guest), Al (2.6 Å from the guest)."}, "C": {"energy, eV": 0.17, "form": "The guest lies off the sites, 2.6 Å from the nearest. Empty sites: Al (2.6 Å from the guest), Al (2.6 Å from the guest)."}, "D": {"energy, eV": 0.04, "form": "The guest lies off the sites, 2.54 Å from the nearest. Empty sites: Al (2.7 Å from the guest), Al (5.0 Å from the guest)."}, "E": {"energy, eV": 0.31, "form": "The guest is on a site of Al, 0.08 Å from its centre. Empty site: Al (5.1 Å from the guest)."}}, "hops": [{"from": "B", "to": "C", "in which": "an atom of Al moves 2.95 Å", "top, eV": 1.14}, {"from": "C", "to": "B", "in which": "an atom of Al moves 2.95 Å", "top, eV": 1.14}, {"from": "B", "to": "D", "in which": "an atom of Al moves 2.95 Å", "top, eV": 1.15}, {"from": "D", "to": "E", "in which": "the guest moves 2.61 Å", "top, eV": 1.04}, {"from": "E", "to": "D", "in which": "the guest moves 2.61 Å", "top, eV": 1.04}, {"from": "D", "to": "B", "in which": "an atom of Al moves 2.95 Å", "top, eV": 1.15}]}, "run_times": ["r²SCAN relaxation of the perfect supercell, in our DFT code (96 atoms): 43 s on 16 vCPUs (AMD EPYC).", "r²SCAN single points at the full cutoff, on the fine mesh with a search for lower electronic states, and on the coarse mesh, in our DFT code, 11 runs (95 to 96 atoms): 25 to 53 s each on one H100.", "single points in PBEsol, RPBE, optB86b-vdW, in our DFT code, 4 runs (95 to 96 atoms): 10 to 169 s each on one H100.", "relaxations of a reference crystal or molecule in each functional, in our DFT code, 8 runs (1 to 3 atoms): 6 to 29 s each on 8 vCPUs (AMD EPYC, AMD EPYC 9755, Intel Xeon).", "a search for forms and paths with the learned potential PET-MAD-S 1.6, which only proposes structures (95 atoms): 1,685 s on 8 vCPUs (AMD EPYC).", "a stretch of the search for the lowest path, which is many r²SCAN relaxations and elastic bands, in our DFT code (95 atoms): 953 s on one H100.", "a search for single sites' forms with the learned potential PET-MAD-S 1.6, which only proposes structures, 2 runs (95 to 96 atoms): 61 to 202 s each on 4 vCPUs (Intel Xeon).", "r²SCAN relaxations of one site, in our DFT code, 2 runs (95 to 96 atoms): 123 to 494 s each on 8 vCPUs (AMD EPYC, AMD EPYC 9755)."]}